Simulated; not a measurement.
{"subject": "A step of wet etching: the Ge–Si bond of Ge(OH)₂–Si on an edge of a ten-atom cage cut from silicon and capped with H, as on a (100) face, with Si elsewhere, attacked in water by HF, with 3 further water molecules", "context": "The cluster is a free molecule that stands for one site of SiGe, with no lattice to hold it. The etchant is met in dilute HF. Clusters and etchants are crossed systematically, so this needn't be a workable etch, and one step's rate isn't a film's etch rate.", "cluster_smiles": "[OH][Ge:1]1([OH])[SiH]2[SiH2][SiH]3[SiH2][SiH]([SiH2]2)[SiH2][SiH:2]1[SiH2]3", "etchant_smiles": "[FH:3]", "numbered_atoms": "1 is the centre, 2 leaves it, and 3 or an atom like it attacks. Protons on N, O, S and halogens are free to move, so the names are of the starting forms.", "total_charge": 0, "method": {"search": "A learned potential (OrbMol-v2), with a correction for the solvent that we fitted to DFT, searched at random for the complexes, intermediates and saddles, with protons passing directly or by way of the other molecules. It kept only paths on which the named etchant breaks the named bond, though a water may bind the centre too, and which leave the cluster's other bonds whole. So an attack by another of the molecules, on another bond or on a capping group may be faster. Most of that search ran on a quicker network that we taught to copy the potential, which then refined the lowest. All structures are closed shells, so no path by way of radicals, or of the solid's own electrons and holes, was searched.", "structures_and_vibrations": "B3LYP-D4 in PySCF, in a C-PCM continuum of water with SMD's radii (but at least 2 Å for metals), then converged the lowest candidates, followed each saddle downhill to both its ends by relaxations in short steps, and gave the vibrations, by differences of its forces. Its basis is def2-SVP on H to F, and def2-TZVP on heavier atoms without the main groups' f functions, with diffuse functions on N, chalcogens and halogens. Every structure, vibration and energy here is from DFT or beyond. ", "energies": "Final energies are single points by PySCF, in the def2-TZVPD basis with density fitting, in SMD's continuum of water at 25 °C, with SMD18's radii for Br and I and at least 2 Å for each metal. Elements past Kr have def2's scalar-relativistic core potentials, and there is no other relativity, no spin–orbit coupling and no counterpoise correction. The second continuum is C-PCM, with 1.2 times the van der Waals radii (1.32 Å for H, and at least 2.4 Å for metals) and no surface tensions. The values in a vacuum are on the same structures. There most ions with two or more negative charges don't bind their last electrons, which only the basis holds in.", "charges_and_bond_orders": "Charges, Wiberg's bond orders (both in intrinsic atomic orbitals) and frontier levels are ωB97M-V's in SMD. Atoms are numbered by their lines in that point's own structure, and angles are in degrees.", "free_energies": "A free energy adds to each method's energy the zero-point and thermal terms of a rigid rotor and harmonic oscillator, with Grimme's free-rotor entropy for soft modes, at 1 mol/L. Each state is the lowest arrangement that was found for it, with no symmetry number or entropy of conformers, so values are for one bond. Changes of conformer and of hydrogen bonds, the moves of protons away from an intermediate's centre or within the reactants' and products' complexes, and a metal's uptake of water are all taken to be fast.", "barriers_and_rates": "The barrier is the largest rise in free energy along the path, from the separate reactants, their complex, or any intermediate that is reached before that rise's top. B3LYP-D4, with estimated thermal terms, judges which minima off the path are so reached. But where such a minimum seemed deep enough to raise the barrier, and its way in lay within about 30 kJ/mol of that top, ωB97M-V at 25 °C settles it for all methods. Every method's barrier is along the path that is lowest by ωB97M-V, which needn't be its own lowest. Rates are Eyring's, with no tunnelling or recrossing. The continuum is that of pure water at 25 °C at every temperature, which is a rough stand-in for a hot or concentrated bath, and its own entropy is counted in the energy. Bringing molecules together costs a gas's entropy here, so a barrier from the separate reactants probably grows too fast with temperature, by roughly 15 kJ/mol in 100 K, and these rates give no reliable activation energy."}, "known_errors": "These calculations missed their check against measurements, in every method. On 31 measured rates of molecules in water, ωB97M-V's barriers are 13 kJ/mol (17%) off on average, which is over a hundredfold in rate. It orders 49 of 53 clearly different pairs of molecules' rates rightly, but its differences are about as far off as the measured ones are large. Against 19 etch rates of Si, Ge and their compounds, each taken as one site's barrier, it's 27 kJ/mol (30%) off, and orders only 16 of 21 clear pairs rightly, so it doesn't predict selectivities. Its 22 activation energies are 30 kJ/mol (51%) too low on average. No molecule tested an oxidation, fluoride's attack on Si, or any bond of Si or Ge but Si–O, and nothing tested HfO₂, ZrO₂, a low-k film or any III–V compound but AlN. For bonds of Ge, ωB97M-V rightly makes SiGe slower than Si in TMAH, but with a barrier 40 kJ/mol (46%) too high. That of Ge in H₂O₂ is 57 (83%) too high, which wrongly makes it slower than Si there, though it really etches far faster. In our own tests, three new searches in place of the one, with an earlier and less thorough way of following them up, moved 102 barriers by 4 kJ/mol (6%) on average, 13 of them by over 10, and by at most 26. Converging and vibrating the structures again in a triple-zeta basis on every atom moved 21 smaller cases' barriers by 1.2 kJ/mol (1.4%) on average, and by at most 4. The forces leave out the grid's response. Adding it, on a finer grid, moved 34 structures' free energies by 0.3 kJ/mol on average (0.4% of a typical barrier), and by at most 3.", "separate_reactants": {"about": "The zero of every level is the cluster alone at 1 mol/L, and the etchant together with its waters at 1 mol/L, each in the continuum.", "cluster": {"centre": "Ge2", "centre's_charge": 0.92, "centre's_neighbours": [{"atoms": "Ge2–Si11", "group": "SiH(Si)(Si), which leaves", "length_ang": 2.41, "bond_order": 0.92, "charge": 0.02}, {"atoms": "Ge2–O1", "group": "OH", "length_ang": 1.831, "bond_order": 0.72, "charge": -0.89, "hydrogen_bonds_accepted": 0, "angle_from_the_leaving_atom": 111}, {"atoms": "Ge2–O3", "group": "OH", "length_ang": 1.819, "bond_order": 0.77, "charge": -0.87, "hydrogen_bonds_accepted": 0, "angle_from_the_leaving_atom": 113}, {"atoms": "Ge2–Si4", "group": "SiH(Si)(Si)", "length_ang": 2.403, "bond_order": 0.93, "charge": 0.03, "angle_from_the_leaving_atom": 114}], "highest_filled_eV": -8.94, "lowest_empty_eV": 0.326}, "etchant_with_its_waters": {"molecules": "HF + 3 H₂O", "highest_filled_eV": -11.694}}, "mechanism": "associative: the centre takes a new group, and the bond breaks afterwards", "lowest_path_found": [{"point": "the reactants' complex", "molecules": "GeSi₉H₁₆O₂ + HF + 3 H₂O", "free_energy_at_25_C_kJ_per_mol": {"ωB97M-V": 13.5, "PBE0-D3(BJ)": 10.7, "r²SCAN-D4": 10.5, "LC-ωPBE-D3(BJ)": 13.0, "ωB97M-V in C-PCM": 10.9}, "energy_without_thermal_terms_by_ωB97M-V_kJ_per_mol": -45.1, "centre": "Ge2", "centre's_charge": 0.85, "centre's_neighbours": [{"atoms": "Ge2–Si11", "group": "SiH(Si)(Si), which leaves", "length_ang": 2.398, "bond_order": 0.95, "charge": 0.05}, {"atoms": "Ge2–O1", "group": "OH", "length_ang": 1.854, "bond_order": 0.69, "charge": -0.79, "hydrogen_bonds_accepted": 1, "angle_from_the_leaving_atom": 110}, {"atoms": "Ge2–O3", "group": "OH", "length_ang": 1.82, "bond_order": 0.77, "charge": -0.84, "hydrogen_bonds_accepted": 1, "angle_from_the_leaving_atom": 108}, {"atoms": "Ge2–Si4", "group": "SiH(Si)(Si)", "length_ang": 2.4, "bond_order": 0.94, "charge": 0.05, "angle_from_the_leaving_atom": 115}]}, {"point": "saddle 1", "what": "Between the two ends of its descents, Ge2–F13 forms.", "unstable_mode_per_cm": "87i", "that_mode_mostly_changes": ["Ge2–F13"], "free_energy_at_25_C_kJ_per_mol": {"ωB97M-V": 60.5, "PBE0-D3(BJ)": 65.9, "r²SCAN-D4": 55.4, "LC-ωPBE-D3(BJ)": 63.6, "ωB97M-V in C-PCM": 66.7}, "energy_without_thermal_terms_by_ωB97M-V_kJ_per_mol": -13.2, "centre": "Ge2", "centre's_charge": 0.88, "centre's_neighbours": [{"atoms": "Ge2–Si11", "group": "SiH(Si)(Si), which leaves", "length_ang": 2.399, "bond_order": 0.93, "charge": 0.06}, {"atoms": "Ge2–O1", "group": "OH", "length_ang": 1.867, "bond_order": 0.67, "charge": -0.85, "hydrogen_bonds_accepted": 1, "angle_from_the_leaving_atom": 98}, {"atoms": "Ge2–O3", "group": "OH", "length_ang": 1.858, "bond_order": 0.68, "charge": -0.8, "hydrogen_bonds_accepted": 1, "angle_from_the_leaving_atom": 125}, {"atoms": "Ge2–Si4", "group": "SiH(Si)(Si)", "length_ang": 2.396, "bond_order": 0.93, "charge": 0.06, "angle_from_the_leaving_atom": 115}, {"atoms": "Ge2–F13", "group": "F", "length_ang": 2.516, "bond_order": 0.13, "charge": -0.72, "hydrogen_bonds_accepted": 1, "angle_from_the_leaving_atom": 80}]}, {"point": "intermediate 1", "what": "an adduct", "molecules": "GeSi₉H₁₆O₂F⁻ + H₃O⁺ + 2 H₂O", "free_energy_at_25_C_kJ_per_mol": {"ωB97M-V": 53.9, "PBE0-D3(BJ)": 61.7, "r²SCAN-D4": 48.6, "LC-ωPBE-D3(BJ)": 59.9, "ωB97M-V in C-PCM": 58.5}, "energy_without_thermal_terms_by_ωB97M-V_kJ_per_mol": -18.2, "centre": "Ge2", "centre's_charge": 0.9, "centre's_neighbours": [{"atoms": "Ge2–Si11", "group": "SiH(Si)(Si), which leaves", "length_ang": 2.407, "bond_order": 0.92, "charge": 0.05}, {"atoms": "Ge2–O1", "group": "OH", "length_ang": 1.879, "bond_order": 0.65, "charge": -0.8, "hydrogen_bonds_accepted": 1, "angle_from_the_leaving_atom": 130}, {"atoms": "Ge2–O3", "group": "OH", "length_ang": 1.922, "bond_order": 0.58, "charge": -0.87, "hydrogen_bonds_accepted": 1, "angle_from_the_leaving_atom": 93}, {"atoms": "Ge2–Si4", "group": "SiH(Si)(Si)", "length_ang": 2.395, "bond_order": 0.93, "charge": 0.06, "angle_from_the_leaving_atom": 115}, {"atoms": "Ge2–F13", "group": "F", "length_ang": 2.121, "bond_order": 0.29, "charge": -0.67, "hydrogen_bonds_accepted": 1, "angle_from_the_leaving_atom": 85}]}, {"point": "held point 1", "what": "No lower saddle was found for this part, in which Ge2–Si11 breaks. In its place this is the structure relaxed with Ge2–Si11 held apart, from which DFT falls to the bonded side when it's let go.", "force_left_on_that_bond_eV_per_ang": 0.01, "free_energy_at_25_C_kJ_per_mol": {"ωB97M-V": 125.3, "PBE0-D3(BJ)": 128.7, "r²SCAN-D4": 120.8, "LC-ωPBE-D3(BJ)": 149.4, "ωB97M-V in C-PCM": 133.8}, "energy_without_thermal_terms_by_ωB97M-V_kJ_per_mol": 63.8, "centre": "Ge2", "centre's_charge": 1.36, "centre's_neighbours": [{"atoms": "Ge2–Si11", "group": "SiH(Si)(Si), which leaves", "length_ang": 3.91, "bond_order": 0.04, "charge": -0.41}, {"atoms": "Ge2–O1", "group": "OH", "length_ang": 1.816, "bond_order": 0.72, "charge": -0.81, "hydrogen_bonds_accepted": 1, "angle_from_the_leaving_atom": 93}, {"atoms": "Ge2–O3", "group": "OH", "length_ang": 1.789, "bond_order": 0.78, "charge": -0.83, "hydrogen_bonds_accepted": 1, "angle_from_the_leaving_atom": 57}, {"atoms": "Ge2–Si4", "group": "SiH(Si)(Si)", "length_ang": 2.398, "bond_order": 0.91, "charge": 0.05, "angle_from_the_leaving_atom": 83}, {"atoms": "Ge2–F13", "group": "F", "length_ang": 1.808, "bond_order": 0.58, "charge": -0.57, "hydrogen_bonds_accepted": 1, "angle_from_the_leaving_atom": 153}]}, {"point": "intermediate 2", "what": "an intermediate with the bond broken and a new group on the centre", "molecules": "GeSi₉H₁₆O₂F⁻ + H₃O⁺ + 2 H₂O", "free_energy_at_25_C_kJ_per_mol": {"ωB97M-V": 121.6, "PBE0-D3(BJ)": 121.2, "r²SCAN-D4": 116.2, "LC-ωPBE-D3(BJ)": 142.5, "ωB97M-V in C-PCM": 130.7}, "energy_without_thermal_terms_by_ωB97M-V_kJ_per_mol": 60.7, "centre": "Ge2", "centre's_charge": 1.4, "centre's_neighbours": [{"atoms": "Ge2–Si11", "group": "SiH(Si)(Si), which leaves", "length_ang": 4.166, "bond_order": 0, "charge": -0.39}, {"atoms": "Ge2–O1", "group": "OH", "length_ang": 1.804, "bond_order": 0.75, "charge": -0.83, "hydrogen_bonds_accepted": 1, "angle_from_the_leaving_atom": 146}, {"atoms": "Ge2–O3", "group": "OH", "length_ang": 1.794, "bond_order": 0.75, "charge": -0.82, "hydrogen_bonds_accepted": 1, "angle_from_the_leaving_atom": 48}, {"atoms": "Ge2–Si4", "group": "SiH(Si)(Si)", "length_ang": 2.394, "bond_order": 0.91, "charge": 0.02, "angle_from_the_leaving_atom": 81}, {"atoms": "Ge2–F13", "group": "F", "length_ang": 1.796, "bond_order": 0.6, "charge": -0.59, "hydrogen_bonds_accepted": 0, "angle_from_the_leaving_atom": 96}]}, {"point": "saddle 2", "what": "Between the two ends of its descents, H18 moves from O14 to O3 and H33 moves from O3 to Si11.", "unstable_mode_per_cm": "1226i", "that_mode_mostly_changes": ["O3–H33", "Si11–H33"], "free_energy_at_25_C_kJ_per_mol": {"ωB97M-V": 128.7, "PBE0-D3(BJ)": 120.6, "r²SCAN-D4": 107.6, "LC-ωPBE-D3(BJ)": 140.4, "ωB97M-V in C-PCM": 133.9}, "energy_without_thermal_terms_by_ωB97M-V_kJ_per_mol": 88.6, "centre": "Ge2", "centre's_charge": 1.39, "centre's_neighbours": [{"atoms": "Ge2–Si11", "group": "SiH(Si)(Si), which leaves", "length_ang": 4.168, "bond_order": 0, "charge": -0.18}, {"atoms": "Ge2–O1", "group": "OH", "length_ang": 1.813, "bond_order": 0.74, "charge": -0.83, "hydrogen_bonds_accepted": 1, "angle_from_the_leaving_atom": 144}, {"atoms": "Ge2–O3", "group": "OH", "length_ang": 1.761, "bond_order": 0.84, "charge": -0.88, "hydrogen_bonds_accepted": 1, "angle_from_the_leaving_atom": 42}, {"atoms": "Ge2–Si4", "group": "SiH(Si)(Si)", "length_ang": 2.396, "bond_order": 0.9, "charge": 0.01, "angle_from_the_leaving_atom": 85}, {"atoms": "Ge2–F13", "group": "F", "length_ang": 1.805, "bond_order": 0.58, "charge": -0.6, "hydrogen_bonds_accepted": 0, "angle_from_the_leaving_atom": 98}], "other_changing_bonds": [{"atoms": "O3–H18", "length_ang": 1.392, "bond_order": 0.27}, {"atoms": "O3–H33", "length_ang": 1.272, "bond_order": 0.36}, {"atoms": "Si11–H33", "length_ang": 1.826, "bond_order": 0.56}, {"atoms": "O14–H18", "length_ang": 1.08, "bond_order": 0.56}], "other_imaginary_modes_counted_as_real_per_cm": ["4i"]}, {"point": "the products' complex", "molecules": "GeSi₉H₁₇O₂F + 3 H₂O", "free_energy_at_25_C_kJ_per_mol": {"ωB97M-V": -3.4, "PBE0-D3(BJ)": 19.2, "r²SCAN-D4": 6.5, "LC-ωPBE-D3(BJ)": 9.8, "ωB97M-V in C-PCM": -5.1}, "energy_without_thermal_terms_by_ωB97M-V_kJ_per_mol": -51.7, "centre": "Ge2", "centre's_charge": 1.38, "centre's_neighbours": [{"atoms": "Ge2–Si11", "group": "SiH₂(Si)(Si), which leaves", "length_ang": 4.767, "bond_order": 0, "charge": 0.22}, {"atoms": "Ge2–O1", "group": "OH", "length_ang": 1.791, "bond_order": 0.77, "charge": -0.85, "hydrogen_bonds_accepted": 1}, {"atoms": "Ge2–O3", "group": "OH", "length_ang": 1.768, "bond_order": 0.83, "charge": -0.86, "hydrogen_bonds_accepted": 0}, {"atoms": "Ge2–Si4", "group": "SiH(Si)(Si)", "length_ang": 2.387, "bond_order": 0.92, "charge": 0.03}, {"atoms": "Ge2–F13", "group": "F", "length_ang": 1.806, "bond_order": 0.58, "charge": -0.6, "hydrogen_bonds_accepted": 0}]}], "barrier": {"at_25_C_kJ_per_mol": {"ωB97M-V": 128.7, "PBE0-D3(BJ)": 128.7, "r²SCAN-D4": 120.8, "LC-ωPBE-D3(BJ)": 149.4, "ωB97M-V in C-PCM": 133.9}, "range_over_the_methods_kJ_per_mol": 28.6, "that_range_as_percent_of_ωB97M-V's_barrier": 22, "by_ωB97M-V_it_runs": "from the separate reactants to saddle 2", "its_parts_by_ωB97M-V_kJ_per_mol": {"energy_in_a_vacuum": 95.0, "the_continuum": -6.4, "zero_point_energy": -10.5, "thermal_enthalpy": -0.1, "minus_T_times_entropy": 50.6}, "the_same_rise_by_the_structures'_B3LYP-D4_kJ_per_mol": 129.9}, "rates": [{"celsius": 25, "barrier_by_ωB97M-V_kJ_per_mol": 128.7, "log10_of_the_rate_per_second_with_1_mol_per_L_of_etchant": {"ωB97M-V": -9.7, "PBE0-D3(BJ)": -9.7, "r²SCAN-D4": -8.4, "LC-ωPBE-D3(BJ)": -13.4, "ωB97M-V in C-PCM": -10.7}, "log10_of_the_dilute_rate_constant_from_the_separate_reactants_by_ωB97M-V_L_per_mol_s": -9.7}, {"celsius": 80, "barrier_by_ωB97M-V_kJ_per_mol": 138.8, "log10_of_the_rate_per_second_with_1_mol_per_L_of_etchant": {"ωB97M-V": -7.7, "PBE0-D3(BJ)": -7.8, "r²SCAN-D4": -6.6, "LC-ωPBE-D3(BJ)": -10.9, "ωB97M-V in C-PCM": -8.6}}], "another_path": {"mechanism": "associative: the centre takes a new group, and the bond breaks afterwards", "points": ["the reactants' complex", {"point": "saddle 3", "what": "Between the two ends of its descents, Ge2–F13 forms and H18 moves from F13 to O3.", "unstable_mode_per_cm": "128i", "that_mode_mostly_changes": ["F13–H18", "Ge2–F13"], "free_energy_at_25_C_kJ_per_mol": {"ωB97M-V": 58.3, "PBE0-D3(BJ)": 67.5, "r²SCAN-D4": 58.1, "LC-ωPBE-D3(BJ)": 64.2, "ωB97M-V in C-PCM": 62.1}, "energy_without_thermal_terms_by_ωB97M-V_kJ_per_mol": -12.8, "centre": "Ge2", "centre's_charge": 0.86, "centre's_neighbours": [{"atoms": "Ge2–Si11", "group": "SiH(Si)(Si), which leaves", "length_ang": 2.392, "bond_order": 0.94, "charge": 0.07}, {"atoms": "Ge2–O1", "group": "OH", "length_ang": 1.858, "bond_order": 0.69, "charge": -0.85, "hydrogen_bonds_accepted": 1, "angle_from_the_leaving_atom": 99}, {"atoms": "Ge2–O3", "group": "OH₂", "length_ang": 1.938, "bond_order": 0.55, "charge": -0.67, "hydrogen_bonds_accepted": 0, "angle_from_the_leaving_atom": 122}, {"atoms": "Ge2–Si4", "group": "SiH(Si)(Si)", "length_ang": 2.39, "bond_order": 0.94, "charge": 0.08, "angle_from_the_leaving_atom": 118}, {"atoms": "Ge2–F13", "group": "F", "length_ang": 2.412, "bond_order": 0.16, "charge": -0.71, "hydrogen_bonds_accepted": 1, "angle_from_the_leaving_atom": 84}], "other_changing_bonds": [{"atoms": "F13–H18", "length_ang": 1.727, "bond_order": 0.09}]}, {"point": "intermediate 3", "what": "an adduct", "molecules": "GeSi₉H₁₇O₂F + 3 H₂O", "free_energy_at_25_C_kJ_per_mol": {"ωB97M-V": 7.3, "PBE0-D3(BJ)": 20.3, "r²SCAN-D4": 14.5, "LC-ωPBE-D3(BJ)": 14.4, "ωB97M-V in C-PCM": 5.0}, "energy_without_thermal_terms_by_ωB97M-V_kJ_per_mol": -54.3, "centre": "Ge2", "centre's_charge": 0.93, "centre's_neighbours": [{"atoms": "Ge2–Si11", "group": "SiH(Si)(Si), which leaves", "length_ang": 2.399, "bond_order": 0.93, "charge": 0.05}, {"atoms": "Ge2–O1", "group": "OH", "length_ang": 1.838, "bond_order": 0.72, "charge": -0.82, "hydrogen_bonds_accepted": 1, "angle_from_the_leaving_atom": 121}, {"atoms": "Ge2–O3", "group": "OH₂", "length_ang": 2.245, "bond_order": 0.28, "charge": -0.73, "hydrogen_bonds_accepted": 0, "angle_from_the_leaving_atom": 89}, {"atoms": "Ge2–Si4", "group": "SiH(Si)(Si)", "length_ang": 2.4, "bond_order": 0.93, "charge": 0.05, "angle_from_the_leaving_atom": 117}, {"atoms": "Ge2–F13", "group": "F", "length_ang": 1.904, "bond_order": 0.46, "charge": -0.66, "hydrogen_bonds_accepted": 0, "angle_from_the_leaving_atom": 96}]}, {"point": "saddle 4", "what": "Between the two ends of its descents, Ge2–Si11 breaks and H18 moves from O3 to O14.", "unstable_mode_per_cm": "60i", "that_mode_mostly_changes": ["Ge2–Si11"], "free_energy_at_25_C_kJ_per_mol": {"ωB97M-V": 124.3, "PBE0-D3(BJ)": 125.4, "r²SCAN-D4": 122.0, "LC-ωPBE-D3(BJ)": 144.6, "ωB97M-V in C-PCM": 134.3}, "energy_without_thermal_terms_by_ωB97M-V_kJ_per_mol": 62.3, "centre": "Ge2", "centre's_charge": 1.35, "centre's_neighbours": [{"atoms": "Ge2–Si11", "group": "SiH(Si)(Si), which leaves", "length_ang": 3.514, "bond_order": 0.13, "charge": -0.42}, {"atoms": "Ge2–O1", "group": "OH", "length_ang": 1.826, "bond_order": 0.71, "charge": -0.84, "hydrogen_bonds_accepted": 1, "angle_from_the_leaving_atom": 163}, {"atoms": "Ge2–O3", "group": "OH", "length_ang": 1.814, "bond_order": 0.72, "charge": -0.8, "hydrogen_bonds_accepted": 1, "angle_from_the_leaving_atom": 69}, {"atoms": "Ge2–Si4", "group": "SiH(Si)(Si)", "length_ang": 2.392, "bond_order": 0.91, "charge": 0.04, "angle_from_the_leaving_atom": 83}, {"atoms": "Ge2–F13", "group": "F", "length_ang": 1.793, "bond_order": 0.6, "charge": -0.59, "hydrogen_bonds_accepted": 0, "angle_from_the_leaving_atom": 85}], "other_changing_bonds": [{"atoms": "O3–H18", "length_ang": 1.562, "bond_order": 0.17}, {"atoms": "O14–H18", "length_ang": 1.021, "bond_order": 0.66}]}, "intermediate 2", "saddle 2", "the products' complex"], "barrier_at_25_C_kJ_per_mol": {"ωB97M-V": 128.7, "PBE0-D3(BJ)": 125.4, "r²SCAN-D4": 122.0, "LC-ωPBE-D3(BJ)": 144.6, "ωB97M-V in C-PCM": 134.3}}, "a_third_path": {"mechanism": "direct: no adduct of the new group was found to lie on the path", "points": ["the reactants' complex", {"point": "saddle 5", "what": "Between the two ends of its descents, Ge2–F13 forms, Ge2–Si11 breaks, H18 moves from O16 to O3, H33 moves from O3 to Si11, H37 moves from F13 to O15 and H39 moves from O15 to O16.", "unstable_mode_per_cm": "398i", "that_mode_mostly_changes": ["O16–H18", "O3–H18"], "free_energy_at_25_C_kJ_per_mol": {"ωB97M-V": 133.0, "PBE0-D3(BJ)": 135.2, "r²SCAN-D4": 126.7, "LC-ωPBE-D3(BJ)": 150.2, "ωB97M-V in C-PCM": 152.8}, "energy_without_thermal_terms_by_ωB97M-V_kJ_per_mol": 93.2, "centre": "Ge2", "centre's_charge": 1.37, "centre's_neighbours": [{"atoms": "Ge2–Si11", "group": "SiH(Si)(Si), which leaves", "length_ang": 3.83, "bond_order": 0.04, "charge": -0.37}, {"atoms": "Ge2–O1", "group": "OH", "length_ang": 1.779, "bond_order": 0.82, "charge": -0.84, "hydrogen_bonds_accepted": 0, "angle_from_the_leaving_atom": 85}, {"atoms": "Ge2–O3", "group": "OH₂", "length_ang": 1.841, "bond_order": 0.65, "charge": -0.72, "hydrogen_bonds_accepted": 0, "angle_from_the_leaving_atom": 55}, {"atoms": "Ge2–Si4", "group": "SiH(Si)(Si)", "length_ang": 2.402, "bond_order": 0.9, "charge": 0.04, "angle_from_the_leaving_atom": 88}, {"atoms": "Ge2–F13", "group": "F", "length_ang": 1.811, "bond_order": 0.58, "charge": -0.56, "hydrogen_bonds_accepted": 2, "angle_from_the_leaving_atom": 152}], "other_changing_bonds": [{"atoms": "O3–H18", "length_ang": 1.15, "bond_order": 0.48}, {"atoms": "O3–H33", "length_ang": 1.054, "bond_order": 0.61}, {"atoms": "O16–H18", "length_ang": 1.281, "bond_order": 0.35}], "other_imaginary_modes_counted_as_real_per_cm": ["28i"]}, "the products' complex"], "barrier_at_25_C_kJ_per_mol": {"ωB97M-V": 133.0, "PBE0-D3(BJ)": 135.2, "r²SCAN-D4": 126.7, "LC-ωPBE-D3(BJ)": 150.2, "ωB97M-V in C-PCM": 152.8}}, "net_reaction": {"about": "That bond's reaction with the neutral reagent, between separate molecules in the continuum with no explicit water, each at 1 mol/L but for water, which is pure. Against eight measured equilibria, ωB97M-V's net reactions are 28 kJ/mol (109%) too favourable for the four in which HF replaces a borate's OH, and 6 (47%) off on average for the rest. Against the NBS tables (Wagman et al., J. Phys. Chem. Ref. Data 11, Suppl. 2, 1982), ωB97M-V in SMD hydrates a lone HF 14 kJ/mol (43%) too weakly, and a water 4 kJ/mol (16%) too strongly, which by itself makes the side with HF too high.", "smiles": "F + [OH][Ge]1([OH])[SiH]2[SiH2][SiH]3[SiH2][SiH]([SiH2]2)[SiH2][SiH]1[SiH2]3 >> [OH][Ge]([OH])([F])[SiH]1[SiH2][SiH]2[SiH2][SiH2][SiH2][SiH]([SiH2]2)[SiH2]1", "free_energy_at_25_C_kJ_per_mol": {"ωB97M-V": -33.2, "PBE0-D3(BJ)": -14.4, "r²SCAN-D4": -30.5, "LC-ωPBE-D3(BJ)": -22.3, "ωB97M-V in C-PCM": -28.5}, "energy_without_thermal_terms_by_ωB97M-V_kJ_per_mol": -62.1}, "other_saddles_or_held_points": {"about": "These are the structures' own B3LYP-D4 energies, with no thermal terms, above the reactants' complex. None is on the paths above.", "list": [{"between": ["intermediate 3", "intermediate 1"], "is_a_saddle": true, "energy_kJ_per_mol": 45.4, "changing_bonds_ang": ["O–H 1.49", "O–H 1.24", "O–H 1.19", "O–H 1.05"]}, {"between": ["intermediate 2", "an intermediate with the bond broken and a new group on the centre"], "is_a_saddle": true, "energy_kJ_per_mol": 181.2, "changing_bonds_ang": ["O–H 1.07", "O–H 4.61", "O–H 1.42"]}]}, "starts_in_the_search": 8589, "series": ["M(OH)₂–M′ in a ten-atom cage, as on a (100) face, in which what changes is the elements", "Ge(OH)₂–Si on an edge of a ten-atom cage cut from silicon and capped with H, as on a (100) face, with Si elsewhere with each etchant"], "structures_ang": {"the separate cluster": ["O -2.198 -2.727 1.485", "Ge -1.916 -1.319 0.348", "O -3.516 -1.257 -0.515", "Si -0.273 -1.853 -1.322", "Si -0.174 -0.021 -2.785", "Si 0.356 1.934 -1.593", "Si 2.417 1.643 -0.508", "Si 2.276 -0.149 1.003", "Si 1.761 -2.113 -0.180", "Si 0.639 0.331 2.619", "Si -1.435 0.696 1.580", "Si -1.289 2.433 0.008", "H -1.466 -2.836 2.113", "H -4.217 -0.875 0.037", "H -0.671 -3.104 -2.027", "H -1.481 0.137 -3.478", "H 0.873 -0.263 -3.816", "H 0.453 3.072 -2.554", "H 3.480 1.367 -1.514", "H 2.782 2.889 0.221", "H 3.588 -0.330 1.689", "H 2.848 -2.399 -1.156", "H 1.662 -3.266 0.757", "H 1.040 1.547 3.379", "H 0.518 -0.799 3.580", "H -2.514 0.940 2.577", "H -2.611 2.622 -0.649", "H -0.929 3.701 0.702"], "the reactants' complex": ["O 0.134 0.454 -2.403", "Ge -0.576 0.295 -0.698", "O -2.358 0.598 -0.915", "Si 0.533 1.987 0.593", "Si 2.815 1.447 0.478", "Si 3.163 -0.737 1.274", "Si 2.404 -0.869 3.492", "Si 0.106 -0.398 3.582", "Si -0.269 1.782 2.788", "Si -1.062 -1.985 2.300", "Si -0.289 -1.954 0.084", "Si 2.024 -2.336 -0.020", "F -0.271 2.554 -3.485", "O -0.841 -1.559 -3.858", "O -2.528 3.117 -1.986", "O -3.286 -1.285 -2.673", "H -0.164 -0.302 -2.990", "H -2.506 1.521 -1.248", "H 0.245 3.327 0.013", "H 3.285 1.571 -0.928", "H 3.594 2.398 1.318", "H 4.623 -1.037 1.226", "H 2.658 -2.235 4.029", "H 3.148 0.106 4.336", "H -0.368 -0.482 4.994", "H -1.722 2.102 2.821", "H 0.444 2.753 3.663", "H -0.840 -3.340 2.876", "H -2.522 -1.700 2.322", "H -1.051 -2.887 -0.788", "H 2.472 -2.275 -1.438", "H 2.326 -3.694 0.509", "H -0.080 1.638 -3.035", "H -0.461 -2.408 -3.586", "H -1.757 -1.549 -3.478", "H -1.726 3.047 -2.545", "H -2.311 3.791 -1.323", "H -3.948 -0.892 -3.262", "H -3.039 -0.564 -2.040"], "saddle 1": ["O -2.381 -1.327 -0.438", "Ge -1.373 0.110 0.199", "O -2.777 1.325 0.146", "Si -0.733 -0.371 2.458", "Si 1.033 1.048 3.053", "Si 2.782 0.832 1.506", "Si 3.495 -1.408 1.526", "Si 1.747 -2.817 0.834", "Si -0.008 -2.603 2.383", "Si 1.095 -2.230 -1.349", "Si 0.408 0.018 -1.405", "Si 2.213 1.337 -0.713", "F -0.473 2.451 0.404", "O -3.086 1.879 -2.297", "O -3.002 -0.604 -3.006", "O -1.009 3.322 -1.940", "H -3.153 -1.522 0.115", "H -2.338 2.152 0.437", "H -1.912 -0.217 3.356", "H 1.554 0.609 4.381", "H 0.575 2.453 3.199", "H 3.920 1.700 1.932", "H 3.929 -1.798 2.897", "H 4.663 -1.572 0.615", "H 2.219 -4.232 0.837", "H 0.483 -3.028 3.724", "H -1.146 -3.488 2.011", "H 0.009 -3.131 -1.820", "H 2.268 -2.421 -2.248", "H -0.067 0.380 -2.768", "H 3.391 0.929 -1.538", "H 2.008 2.788 -0.946", "H -3.109 1.659 -1.279", "H -2.972 0.958 -2.723", "H -2.211 2.422 -2.346", "H -2.811 -0.977 -2.105", "H -2.281 -0.918 -3.574", "H -0.220 3.286 -2.500", "H -0.727 3.007 -1.019"], "intermediate 1": ["O -2.790 0.702 -1.293", "Ge -1.085 0.568 -0.515", "O -1.687 1.724 0.896", "Si 0.576 1.875 -1.641", "Si 1.710 3.026 0.060", "Si 2.592 1.492 1.607", "Si 4.068 0.070 0.458", "Si 2.904 -1.143 -1.183", "Si 2.030 0.393 -2.729", "Si 1.279 -2.445 -0.097", "Si -0.231 -1.060 1.038", "Si 0.955 0.165 2.651", "F -0.954 -0.990 -1.949", "O -2.650 -2.746 -0.939", "O -4.190 -0.904 0.039", "O -3.528 0.278 2.222", "H -2.737 0.280 -2.167", "H -2.085 2.542 0.559", "H -0.065 2.823 -2.596", "H 0.788 3.981 0.735", "H 2.838 3.814 -0.511", "H 3.351 2.245 2.651", "H 4.710 -0.870 1.420", "H 5.149 0.876 -0.177", "H 3.864 -2.044 -1.887", "H 1.345 -0.296 -3.854", "H 3.175 1.158 -3.303", "H 0.598 -3.367 -1.044", "H 2.001 -3.291 0.899", "H -1.314 -1.849 1.686", "H 1.662 -0.763 3.580", "H 0.041 1.006 3.469", "H -3.949 -0.596 0.987", "H -3.086 -3.260 -1.635", "H -1.999 -2.154 -1.407", "H -3.650 -1.731 -0.218", "H -3.727 -0.175 -0.554", "H -3.075 -0.208 2.928", "H -2.835 0.874 1.813"], "held point 1": ["O -0.113 0.951 -2.462", "Ge 0.636 -0.451 -1.582", "O -0.717 -1.614 -1.450", "Si 2.156 0.028 0.210", "Si 1.991 -1.674 1.833", "Si 0.767 -1.117 3.760", "Si 1.185 1.119 4.331", "Si 0.335 2.498 2.632", "Si 1.821 2.272 0.836", "Si -1.853 1.892 2.024", "Si -2.016 -0.340 1.289", "Si -1.528 -1.383 3.339", "F 1.538 -1.266 -2.920", "O 0.792 -1.061 -5.589", "O -1.253 0.193 -4.672", "O -2.467 -1.719 -3.534", "H 0.441 1.750 -2.472", "H -1.202 -1.369 -0.602", "H 3.456 -0.097 -0.509", "H 1.439 -2.882 1.162", "H 3.408 -1.970 2.194", "H 1.281 -2.008 4.844", "H 2.641 1.373 4.528", "H 0.504 1.423 5.622", "H 0.422 3.925 3.068", "H 3.171 2.781 1.208", "H 1.377 3.008 -0.380", "H -2.238 2.865 0.952", "H -2.697 2.282 3.201", "H -3.533 -0.435 1.331", "H -1.766 -2.861 3.286", "H -2.235 -0.927 4.580", "H 1.232 -1.185 -4.723", "H -0.468 -0.269 -5.145", "H 1.411 -0.537 -6.122", "H -1.833 -0.573 -4.277", "H -0.831 0.617 -3.852", "H -1.893 -1.738 -2.723", "H -3.359 -1.504 -3.219"], "intermediate 2": ["O -0.499 0.272 -4.053", "Ge 0.389 -0.378 -2.624", "O -0.865 -1.485 -1.975", "Si 1.472 1.216 -1.204", "Si 3.481 0.314 -0.370", "Si 3.346 -0.465 1.837", "Si 2.230 1.177 3.090", "Si -0.033 1.181 2.471", "Si -0.166 2.028 0.286", "Si -0.880 -1.003 2.657", "Si 0.062 -2.391 1.009", "Si 2.224 -2.527 1.931", "F 1.558 -1.514 -3.377", "O -3.308 -0.666 -1.878", "O -3.034 1.182 -3.608", "O -3.911 0.273 0.450", "H 0.032 0.913 -4.555", "H -2.348 -1.019 -1.872", "H 1.789 2.280 -2.200", "H 3.931 -0.745 -1.314", "H 4.457 1.437 -0.456", "H 4.758 -0.572 2.317", "H 2.346 0.864 4.543", "H 2.850 2.516 2.873", "H -0.775 2.157 3.327", "H 0.048 3.503 0.318", "H -1.494 1.784 -0.340", "H -2.367 -0.877 2.489", "H -0.720 -1.365 4.103", "H -0.460 -3.723 1.523", "H 2.333 -2.973 3.358", "H 3.097 -3.478 1.172", "H -0.582 -1.813 -1.055", "H -3.288 0.123 -2.544", "H -3.520 -0.297 -0.949", "H -3.009 2.071 -3.220", "H -2.093 0.961 -3.824", "H -3.408 -0.166 1.161", "H -3.642 1.205 0.501"], "saddle 2": ["O -0.498 0.394 -3.942", "Ge 0.366 -0.269 -2.493", "O -0.801 -1.381 -1.782", "Si 1.508 1.360 -1.157", "Si 3.522 0.454 -0.348", "Si 3.326 -0.574 1.751", "Si 2.312 0.988 3.178", "Si 0.063 1.232 2.555", "Si -0.012 2.220 0.424", "Si -0.973 -0.871 2.704", "Si -0.134 -2.353 1.082", "Si 2.128 -2.595 1.703", "F 1.574 -1.368 -3.260", "O -3.219 -0.872 -1.829", "O -3.208 0.602 -3.954", "O -3.872 0.523 0.290", "H -0.009 1.112 -4.377", "H -2.163 -1.093 -1.790", "H 1.810 2.417 -2.164", "H 4.066 -0.470 -1.380", "H 4.458 1.608 -0.232", "H 4.725 -0.824 2.215", "H 2.382 0.511 4.588", "H 3.030 2.293 3.107", "H -0.598 2.209 3.472", "H 0.346 3.660 0.569", "H -1.375 2.159 -0.172", "H -2.444 -0.655 2.526", "H -0.813 -1.300 4.128", "H -0.725 -3.684 1.487", "H 2.315 -3.196 3.060", "H 2.855 -3.499 0.760", "H -0.493 -1.784 -0.616", "H -3.326 -0.264 -2.640", "H -3.457 -0.331 -1.008", "H -3.476 1.523 -3.806", "H -2.220 0.621 -4.015", "H -3.434 1.389 0.264", "H -3.533 0.104 1.100"], "the products' complex": ["O 1.409 -0.951 2.465", "Ge 1.551 0.376 1.271", "O 0.021 1.262 1.260", "Si 2.383 -0.073 -0.921", "Si 1.941 1.861 -2.177", "Si -0.321 2.100 -2.759", "Si -1.120 0.110 -3.711", "Si -0.933 -1.637 -2.157", "Si 1.347 -2.008 -1.752", "Si -2.081 -1.177 -0.147", "Si -2.985 0.988 -0.064", "Si -1.761 2.755 -1.016", "F 2.696 1.500 2.101", "O 3.154 -2.959 1.946", "O -0.733 -1.319 4.091", "O -1.333 1.296 3.607", "H 2.047 -1.691 2.288", "H -0.465 1.283 2.128", "H 3.843 -0.273 -0.715", "H 2.741 1.757 -3.429", "H 2.423 3.044 -1.414", "H -0.357 3.174 -3.796", "H -2.547 0.291 -4.098", "H -0.347 -0.228 -4.939", "H -1.488 -2.887 -2.753", "H 2.044 -2.360 -3.019", "H 1.550 -3.118 -0.781", "H -1.185 -1.451 1.004", "H -3.216 -2.140 -0.061", "H -3.344 1.324 1.342", "H -2.766 3.648 -1.669", "H -1.057 3.577 -0.002", "H -4.267 0.916 -0.826", "H 2.929 -3.369 1.095", "H 4.051 -2.612 1.817", "H 0.077 -1.257 3.527", "H -0.407 -1.493 4.987", "H -1.219 0.348 3.870", "H -2.277 1.394 3.408"], "saddle 3": ["O -2.343 -1.307 -0.428", "Ge -1.300 0.104 0.182", "O -2.759 1.374 0.083", "Si -0.729 -0.342 2.460", "Si 1.055 1.057 3.050", "Si 2.794 0.821 1.491", "Si 3.482 -1.426 1.506", "Si 1.716 -2.814 0.818", "Si -0.037 -2.586 2.369", "Si 1.102 -2.229 -1.377", "Si 0.446 0.028 -1.450", "Si 2.227 1.363 -0.721", "F -0.543 2.372 0.498", "O -3.184 1.864 -2.327", "O -3.033 -0.766 -3.031", "O -0.967 3.418 -1.892", "H -3.086 -1.525 0.156", "H -2.255 2.179 0.370", "H -1.930 -0.165 3.322", "H 1.578 0.593 4.368", "H 0.616 2.465 3.210", "H 3.941 1.677 1.917", "H 3.915 -1.817 2.876", "H 4.643 -1.602 0.590", "H 2.170 -4.236 0.824", "H 0.455 -3.018 3.706", "H -1.189 -3.451 1.996", "H 0.006 -3.108 -1.867", "H 2.286 -2.433 -2.258", "H -0.063 0.404 -2.795", "H 3.411 1.014 -1.560", "H 1.965 2.812 -0.907", "H -3.034 1.566 -0.927", "H -3.044 0.974 -2.740", "H -2.344 2.377 -2.425", "H -2.812 -1.060 -2.112", "H -2.297 -1.079 -3.579", "H -0.143 3.439 -2.401", "H -0.719 3.065 -0.995"], "intermediate 3": ["O 1.071 1.325 -2.605", "Ge 0.899 0.373 -1.043", "O -1.282 0.808 -1.351", "Si 0.367 -1.968 -1.068", "Si 2.004 -2.938 0.307", "Si 1.983 -1.911 2.422", "Si -0.140 -2.254 3.367", "Si -1.783 -1.236 2.032", "Si -1.737 -2.270 -0.078", "Si -1.348 1.073 2.006", "Si 0.767 1.485 1.079", "Si 2.393 0.405 2.383", "F 2.785 0.115 -1.003", "O -2.021 -0.328 -3.701", "O -1.815 3.443 -1.284", "O 0.665 3.999 -2.241", "H 1.990 1.230 -2.906", "H -1.592 0.443 -2.218", "H 0.419 -2.508 -2.456", "H 3.350 -2.849 -0.320", "H 1.694 -4.382 0.508", "H 3.012 -2.565 3.283", "H -0.180 -1.678 4.741", "H -0.412 -3.715 3.477", "H -3.122 -1.465 2.651", "H -1.958 -3.729 0.140", "H -2.831 -1.777 -0.954", "H -2.413 1.822 1.289", "H -1.347 1.540 3.422", "H 1.045 2.941 0.938", "H 3.762 0.698 1.880", "H 2.313 0.897 3.788", "H 0.854 3.044 -2.428", "H -1.216 -0.630 -4.150", "H -2.507 -1.144 -3.499", "H -1.516 1.776 -1.344", "H -1.878 3.723 -0.358", "H -0.935 3.773 -1.600", "H 0.662 4.434 -3.107"], "saddle 4": ["O -0.432 -0.168 -3.962", "Ge 0.205 -0.791 -2.368", "O -1.351 -1.616 -1.932", "Si 1.283 1.005 -1.212", "Si 3.401 0.389 -0.399", "Si 3.418 -0.270 1.851", "Si 2.112 1.223 3.105", "Si -0.134 1.037 2.447", "Si -0.253 1.953 0.293", "Si -0.790 -1.217 2.428", "Si 0.443 -2.347 0.774", "Si 2.497 -2.424 1.911", "F 1.268 -2.122 -2.928", "O -3.490 -0.176 -1.933", "O -2.460 1.617 -3.420", "O -4.034 0.474 0.509", "H 0.254 0.295 -4.472", "H -2.678 -0.794 -1.896", "H 1.471 1.964 -2.343", "H 3.937 -0.685 -1.281", "H 4.241 1.603 -0.609", "H 4.836 -0.204 2.319", "H 2.241 0.883 4.552", "H 2.594 2.624 2.938", "H -0.978 1.897 3.332", "H 0.110 3.399 0.335", "H -1.608 1.850 -0.310", "H -2.257 -1.205 2.108", "H -0.731 -1.684 3.851", "H -0.029 -3.762 1.070", "H 2.493 -2.884 3.336", "H 3.485 -3.310 1.218", "H -1.200 -2.022 -1.052", "H -3.157 0.632 -2.483", "H -3.693 0.118 -0.975", "H -2.085 2.356 -2.915", "H -1.684 1.064 -3.690", "H -3.751 1.383 0.702", "H -3.495 -0.081 1.101"], "saddle 5": ["O 0.710 -2.299 -2.155", "Ge -0.157 -0.766 -1.906", "O -1.780 -1.419 -1.335", "Si 0.804 1.163 -0.845", "Si 2.913 0.478 -0.067", "Si 2.749 -0.488 2.060", "Si 1.849 1.201 3.419", "Si -0.437 1.400 2.937", "Si -0.735 2.060 0.700", "Si -1.457 -0.678 3.329", "Si -0.848 -2.143 1.600", "Si 1.437 -2.443 2.099", "F -0.672 -0.318 -3.583", "O 1.945 0.267 -4.780", "O -2.673 1.683 -3.384", "O -3.698 0.055 -1.570", "H 1.675 -2.186 -2.207", "H -2.690 -0.720 -1.416", "H 0.930 2.064 -2.024", "H 3.485 -0.439 -1.091", "H 3.751 1.709 -0.023", "H 4.148 -0.779 2.496", "H 2.004 0.842 4.857", "H 2.574 2.484 3.196", "H -1.026 2.500 3.759", "H -0.528 3.531 0.574", "H -2.106 1.754 0.213", "H -2.933 -0.431 3.347", "H -1.106 -1.051 4.737", "H -1.351 -3.460 2.158", "H 1.723 -3.036 3.445", "H 2.093 -3.374 1.127", "H -1.619 -1.682 -0.327", "H 2.412 0.168 -3.937", "H 1.011 0.120 -4.550", "H -3.213 1.844 -4.174", "H -1.944 1.108 -3.685", "H -3.839 0.546 -0.743", "H -3.401 0.733 -2.251"]}, "run_times": ["search by a learned potential (OrbMol-v2) plus a model of solvation (39 atoms): 1,114 s on 32 vCPUs (Intel Xeon).", "convergence of saddles, with the descents to their ends, by B3LYP-D4 in C-PCM water, in PySCF, 14 runs (39 atoms): 155 to 4,613 s each on 32 vCPUs (AMD EPYC, Intel Xeon).", "relaxation of the lowest candidates by B3LYP-D4 in C-PCM water, in PySCF, 7 runs (39 atoms): 184 to 1,979 s each on 32 vCPUs (AMD EPYC, Intel Xeon).", "vibrations by B3LYP-D4 in C-PCM water, in PySCF, 24 runs (28 to 39 atoms): 1,024 to 3,355 s each on 32 vCPUs (AMD EPYC, Intel Xeon).", "def2-TZVPD single points in PySCF, in four functionals in SMD water, and in ωB97M-V also in C-PCM and a vacuum, 12 runs (39 atoms): 855 to 1,829 s each on 16 vCPUs (AMD EPYC, Intel Xeon).", "search by a learned potential (OrbMol-v2) plus a model of solvation, 3 runs (11 to 30 atoms): 238 to 569 s each on 16 vCPUs (AMD EPYC).", "relaxation of the lowest candidates by B3LYP-D4 in C-PCM water, in PySCF, 2 runs (28 to 30 atoms): 599 to 1,179 s each on 16 vCPUs (AMD EPYC).", "relaxation of the lowest candidates by B3LYP-D4 in C-PCM water, in PySCF, 2 runs (2 to 11 atoms): 12 to 117 s each on 4 vCPUs (AMD EPYC).", "vibrations by B3LYP-D4 in C-PCM water, in PySCF, 2 runs (2 to 11 atoms): 7 to 113 s each on 4 vCPUs (AMD EPYC).", "search by a learned potential (OrbMol-v2) plus a model of solvation (2 atoms): 11 s on 4 vCPUs (AMD EPYC).", "def2-TZVPD single points in PySCF, in four functionals in SMD water, and in ωB97M-V also in C-PCM and a vacuum, 2 runs (28 to 30 atoms): 827 to 916 s each on 8 vCPUs (AMD EPYC).", "def2-TZVPD single points in PySCF, in four functionals in SMD water, and in ωB97M-V also in C-PCM and a vacuum, 2 runs (2 to 11 atoms): 11 to 71 s each on 4 vCPUs (AMD EPYC)."]}